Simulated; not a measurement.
{"formula": "Rb4SrNp3O12", "space_group": "Im-3m", "property": "orbital make-up of the electronic states", "method": {"name": "r²SCAN+U (U = 1 eV on Np), with Löwdin's projections of the states", "program": "dft", "known_error": "We haven't tested it with a U on an f shell, and without a U another choice of orbitals often changes a share by 10 to 60% of itself, and typically moves a centre by 0.1 eV, or by 0.3 for an early metal's d and 0.7 for a metal's p."}, "notes": ["The DFT code projects the states on free atoms' orbitals, made orthogonal by Löwdin's method, and our own script averages over energy, so counts and shares are approximate.", "A shell's centre is the mean energy of the middle 80% of its filled states, over all its element's atoms, and its marks are the means around their 10% and 90% points. Its count includes its share of the bonds, so a formally empty shell has one too.", "What a shell has below the lowest energy that is counted, as in the 2s bands of N, O and F, is left out, so its count can be short.", "Energies are from the valence-band top, and states are counted down to −12 eV, or −17 for Rb 4p. A shell may have gaps between its marks, so its centre is a mean and needn't be a level. Weight in a distant band can pull a mark far out, and the centre too.", "The U lowers the filled states of the shell that it acts on and raises the empty ones, so these figures depend on its size.", "In reality the 5f states of Np are much changed by spin–orbit coupling and by correlation, which are left out, so their figures are only a rough guide.", "The shares of the highest filled and the lowest empty state are means over any states that are degenerate with them. Those within 0.3 eV can differ, since a flatter band nearby can outweigh that state.", "The rest of the states lies in shells that aren't named, such as most elements' outer s, or in no orbital, as between the atoms. Most metals' empty p shells aren't projected on, so their neighbours' counts and shares take in part of that weight.", "The empty d shell of Sr is projected on for the shares, and not for the counts.", "The d shells of Sr and Np are wide enough to take in part of the neighbours' states, so their weight in the filled states can be too high.", "These states are calculated without spin–orbit coupling, which would split Rb 4p.", "The remaining notes are on the crystal's structure and ground state.", "The ground state's moments on neptunium are the spins alone, without the orbital moments that spin–orbit coupling brings. The real moments on neptunium, and their order, may be quite different, or they may vanish.", "With spin–orbit coupling a gap in r²SCAN+U is usually too narrow, so it needn't be nearer the real one than the gap without.", "r²SCAN+U can choose the wrong magnetic order, or give one to a crystal that really has none."], "caution": "The crystal's structure or ground state is in some doubt; see the notes after the results.", "values": {"filled_shells": {"Rb 4p": {"electrons_per_atom": 5.9, "centre_eV": -8.94, "lower_mark_eV": -9.1, "upper_mark_eV": -8.7}, "Np 6d": {"electrons_per_atom": 1.7, "centre_eV": -2.91, "lower_mark_eV": -4.9, "upper_mark_eV": -1.6}, "Np 5f": {"electrons_per_atom": 3.6, "centre_eV": -1.31, "lower_mark_eV": -2.5, "upper_mark_eV": -0.2}, "O 2p": {"electrons_per_atom": 4.7, "centre_eV": -1.91, "lower_mark_eV": -3.4, "upper_mark_eV": -0.4}}, "shares_within_0.3_eV_of_the_valence_band_top_percent": {"O 2p": 57, "Np 5f": 38, "the rest": 4}, "shares_within_0.3_eV_of_the_conduction_band_bottom_percent": {"Np 5f": 90, "O 2p": 7, "Np 6d": 1, "the rest": 2}, "shares_of_the_highest_filled_state_percent": {"O 2p": 84, "Np 5f": 9, "Np 6d": 1, "the rest": 6}, "shares_of_the_lowest_empty_state_percent": {"Np 5f": 96, "O 2p": 2, "the rest": 2}}, "structure": {"cell": {"a": 8.713}, "sites": [["Rb", "8c", 0.25, 0.25, 0.25], ["Sr", "2a", 0, 0, 0], ["Np", "6b", 0, 0.5, 0.5], ["O", "12d", 0.25, 0, 0.5], ["O", "12e", 0.2812, 0, 0]], "relaxed_in": "r²SCAN+U (U = 1 eV on Np)", "starting_structure": "a calculated one from the Alexandria database"}, "ground_state": {"method": "r²SCAN+U", "program": "dft", "energy_above_hull_meV_per_atom": 0, "magnetic_order": "antiferromagnetic"}, "notes_on_the_results": {"notes": ["The highest energy at which Rb 4p holds most of the states is −8.74 eV, and the next band begins 4.70 eV above that.", "The remaining notes are on the crystal's structure and ground state.", "The electrons with a U may settle in several states, and this is the lowest that a search found in this cell.", "The ground state's band edges weren't searched for again with spin–orbit coupling, so its gap with that may be too wide."]}, "run_times": {"this_property": ["r²SCAN+U single point with density of states, 2 runs (40 atoms, 3×3×3 k-mesh, 7×7×7 k-mesh for the density of states, spin-polarised): 77 to 78 s each on 16 vCPUs (Intel Xeon).", "Of these, the runs added for the analysis of the shells (methods run: r²SCAN+U) used 21 vCPU-minutes.", "Of these, the runs added for the analysis of the band edges (methods run: r²SCAN+U) used 21 vCPU-minutes.", "A calculation may also rest on runs that weren't added for it."]}}